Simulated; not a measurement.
{"formula": "Co2Rh4Ir3", "space_group": "C2/m", "property": "relaxed structure and formation energy", "method": {"name": "r²SCAN", "program": "dft", "known_error": "On magnetic metals in our tests, it missed measured formation enthalpies by 0.08 eV per atom and volumes by 2% on average. Its competing phases and elements may have used any of our builds. Put on one zero, their energies agreed within 0.13 meV per atom in nine of ten, but about one magnetic run in fifty ended in another state."}, "notes": ["A learned potential took the relaxation's first steps, and DFT finished it. No distortion of lower symmetry was looked for, except any that an order of spins or orbitals brings, so the crystal may be unstable against one.", "The values with spin–orbit coupling rest on a further run, with no atom moved and the spins started along c. All the others leave it out.", "The hull is built from a list of measured and predicted phases of these elements, in the same method. Most of those were relaxed by a learned potential and then loosely by DFT, which in a few left the potential's cell as it was.", "In our tests the cohesive energies of 22 transition metals missed by 0.4 eV per atom on average, and a compound carries its elements' errors in proportion.", "The states at the Fermi level are averaged over about 0.1 eV.", "A label such as Rh1 counts that element's sites, in the structure's order.", "The formation energy is relative to ferromagnetic fcc Co (lower in r²SCAN than its usual form), fcc Rh and fcc Ir.", "Our list of phases has no other structure of this formula, so none was compared.", "r²SCAN puts the magnetic metals Cr, Fe and Co too low in energy beside many of their compounds, so one that has been made can seem unstable, most of all where that element is among its competing phases. In our tests, the formation energies of CoSb, Co₂P, Zr₂Co, HfCo₂, FeGe, FeSi and Cr₃Si lay about 0.1 to 0.2 eV per atom above measured ones, but those of Pt's alloys with Cr or Fe (CrPt₃, FePt, FePt₃ and Fe₃Pt) lay about as far below.", "r²SCAN can give a metal moments that are too large, or that the real one lacks, and can choose the wrong order."], "values": {"formation_energy_eV_per_atom": 0.022, "energy_above_hull_meV_per_atom": 50, "cohesive_energy_eV_per_atom": 5.82, "band_gap_eV": 0.0, "states_at_fermi_level_per_eV_per_atom": 0.98, "unenhanced_sommerfeld_coefficient_mJ_per_K2_per_mol_of_atoms": 2.31, "density_g_per_cm3": 15.25, "volume_Å3_per_atom": 13.38, "magnetic_order": "antiferromagnetic", "kind_of_order_is_decided_in_this_method": true, "net_moment_μB_per_formula_unit": 0.0, "formation_energy_with_spin_orbit_eV_per_atom": 0.014, "band_gap_with_spin_orbit_eV": 0.0, "states_at_fermi_level_with_spin_orbit_per_eV_per_atom": 1.02, "dimensions_of_bonding": 3, "is_polar": false, "nearest_neighbours_Å": {"Co–Rh": 2.6, "Co–Ir": 2.62, "Rh–Ir": 2.64}, "neighbours": {"Co": "5 Rh at 2.60 to 2.65 Å, 5 Ir (2 at 2.62, 1 at 2.63 and 2 at 2.64 Å) and 2 Co at 2.75 Å [cuboctahedron]", "Rh1": "3 Co (2 at 2.60 and 1 at 2.65 Å), 4 Ir (3 at 2.64 and 1 at 2.76 Å) and 5 Rh (1 at 2.68, 2 at 2.72 and 2 at 2.74 Å) [cuboctahedron]", "Rh2": "2 Co at 2.62 and 2.64 Å, 4 Rh (1 at 2.64, 1 at 2.68 and 2 at 2.72 Å) and 6 Ir (2 at 2.66, 2 at 2.68 and 2 at 2.69 Å) [cuboctahedron]", "Ir1": "6 Rh (2 at 2.64 and 4 at 2.66 Å), 2 Ir at 2.64 Å and 4 Co at 2.64 Å [cuboctahedron]", "Ir2": "3 Co (2 at 2.62 and 1 at 2.63 Å), 2 Ir at 2.64 and 2.77 Å and 7 Rh at 2.64 to 2.76 Å [cuboctahedron]"}, "lowest_mixture_of_other_formulas": [{"formula": "Rh4Ir5", "space_group": "I4/mmm", "share_of_atoms": 0.524, "formation_energy_eV_per_atom": -0.028, "structure_is_from": "OQMD"}, {"formula": "Co7Rh6", "space_group": "R-3m", "share_of_atoms": 0.413, "formation_energy_eV_per_atom": -0.029, "structure_is_from": "our own calculations"}, {"formula": "RhIr2", "space_group": "Immm", "share_of_atoms": 0.064, "formation_energy_eV_per_atom": -0.027, "structure_is_from": "Alexandria"}], "energy_above_that_mixture_meV_per_atom": 50}, "structure": {"cell": {"a": 11.4, "b": 3.778, "c": 5.915, "beta": 109.03}, "sites": [["Co", "4i", 0.3374, 0, 0.9975], ["Rh", "4i", 0.2234, 0, 0.3228], ["Rh", "4i", 0.446, 0, 0.6662], ["Ir", "2a", 0, 0, 0], ["Ir", "4i", 0.1145, 0, 0.6775]], "relaxed_in": "r²SCAN", "before_relaxation": {"source": "a calculated one from the Alexandria database", "space_group": "C2/m", "cell": {"a": 11.432, "b": 3.803, "c": 5.968, "beta": 108.86}, "sites": [["Co", "4i", 0.3328, 0, 0.9983], ["Rh", "4i", 0.2234, 0, 0.3241], ["Rh", "4i", 0.447, 0, 0.6697], ["Ir", "2a", 0, 0, 0], ["Ir", "4i", 0.1143, 0, 0.6773]]}}, "run_times": {"relaxation_and_ground_state": ["The learned potential PET-OMat, first guess at the structure, which DFT may not use (9 atoms): 8 s on 4 vCPUs (Intel Xeon).", "r²SCAN single point, 2 runs (9 atoms): 24 s (432 k-points, light settings) and 27 s (72 k-points, spin-polarised) on 4 vCPUs (Intel Xeon).", "r²SCAN single point, 17 runs (spin-polarised): from 10 s (9 atoms, 480 k-points, light settings) to 1.8 min (18 atoms, 216 k-points, light settings) on 16 vCPUs, summing to 8.6 min.", "r²SCAN relaxation, 6 runs (spin-polarised): from 16 s (9 atoms, 360 k-points, 5 steps) to 53 s (18 atoms, 180 k-points, 6 steps) on 16 vCPUs, summing to 3.7 min.", "r²SCAN single point with band energies (18 atoms, 378 k-points, bands at 270 k-points, spin-polarised): 99 s on 16 vCPUs (AMD EPYC).", "r²SCAN single point with density of states (18 atoms, 80 k-points, 640-point k-mesh for the density of states, spin-polarised): 34 s on 16 vCPUs (AMD EPYC).", "r²SCAN+SOC single point with density of states (18 atoms, 80 k-points, 640-point k-mesh for the density of states): 2.5 min on 16 vCPUs (AMD EPYC).", "Together these used 4.6 vCPU-hours."]}}